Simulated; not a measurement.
{"formula": "Zn2V2O7", "space_group": "C2/c", "property": "self-trapping of a carrier as a small polaron", "of": {"carrier": "hole"}, "method": {"name": "r²SCAN supercell at one k-point, searched from several distortions in PBEsol, with the carrier's self-interaction avoided by taking its energy from an orbital of the distorted, neutral cell and its forces from a run with a twentieth of it, and corrected for the cell's size", "program": "VASP 6.6.1, with our DFT code for the permittivities, and pydefect 0.10.1 for the correction", "known_error": "In 34 cases in oxides and halides, of which only three were free holes, it agreed with measurement on whether a carrier traps itself."}, "notes": ["The remaining notes are on the crystal's structure and ground state.", "In our tests on thirteen oxides of pentavalent V, the gap in r²SCAN was from 13% narrower than the measured one to 30% wider, and more often wider."], "caution": "Some of these results are doubtful; see the notes after them.", "values": {"trapping_energy_eV": null}, "structure": {"cell": {"a": 7.47, "b": 8.262, "c": 10.1, "beta": 111.62}, "sites": [["Zn", "8f", 0.1773, 0.0744, 0.4791], ["V", "8f", 0.2436, 0.255, 0.7936], ["O", "4e", 0, 0.6879, 0.25], ["O", "8f", 0.1108, 0.096, 0.105], ["O", "8f", 0.2156, 0.2703, 0.3618], ["O", "8f", 0.2169, 0.4163, 0.1143]], "relaxed_in": "r²SCAN", "starting_structure": "a calculated one from the Materials Project"}, "ground_state": {"method": "r²SCAN", "program": "our DFT code", "energy_above_hull_meV_per_atom": 0, "magnetic_order": "none"}, "notes_on_the_results": {"notes": ["The supercell has 88 atoms, and its images lie 10.1 Å apart. In that cell, at one mean-value k-point, away from Γ, VASP relaxed six starting distortions with PBEsol, and then with r²SCAN the two lowest that stayed localised. In r²SCAN, at that k-point, the undistorted cell's highest filled orbital is 71% on O and 24% on Zn, counting only what lies within spheres about the atoms. The hole's level is the energy of the highest filled orbital of the distorted, neutral cell.", "The numbers below aren't settled, and the hole may not be trapped at all, since it is spread over many atoms, and bound only by the correction for the cell's size.", "The hole may trap itself, but gains only 0.12 eV over a free one at the valence-band top, which is within this method's error. Its level lies 0.56 eV above that edge, and the distortion costs 0.44 eV of that. In this small cell the hole is on the verge of spreading out, so these numbers are for the lowest-energy structure in which it stayed localised. The true polaron may be a little wider, with a slightly different energy, and its level's depth is less certain than usual.", "16% of its orbital is on one Zn, with 31% in all on three O nearby. The Zn's 5 bonds to O, of 1.94 to 2.09 Å, change by between −0.08 and +0.01 Å.", "These energies already include pydefect's correction for the cell's small size, mostly for the ions' polarisation beyond it. It lowers the hole's energy by 0.24 eV and deepens its level by 0.45 eV, but those parts depend on the supercell, and only the totals belong to the crystal. The correction uses a high-frequency permittivity of 4.1 to 4.3 by axis, and a static permittivity of 8.7 to 10.6 by axis.", "Other starting structures left the hole on and around one O (one with 1 V and 2 Zn neighbours), 0.04 eV higher (too little to tell which is truly lower). A lower state may have been missed, since the starting structures covered three of the four sites of O. The hole lies partly in Zn's 3d levels, which r²SCAN puts too high, so it may truly sit elsewhere, with another energy.", "Hopping barrier: not settled, since at a hop's midpoint the carrier spreads too far for this cell to show whether it is still bound."]}, "run_times": {"this_property": ["Our DFT code, r²SCAN single point (22 atoms, 30 k-points): 11 s on 4 vCPUs (AMD EPYC).", "Our DFT code, r²SCAN DFPT Γ-point phonons, permittivity and Born charges with their ground state (22 atoms, 48 k-points, further k-points of its own for the field's response): 45 s on 16 vCPUs (AMD EPYC).", "pydefect, finite-size charge corrections, 9 runs: 2 to 6 s each on 4 vCPUs (Intel Xeon), summing to 30 s."]}}